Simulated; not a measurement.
{"formula": "ZnSnP2", "space_group": "I-42d", "property": "point defect", "of": {"defect": "Al on Sn's site"}, "method": {"name": "HSE06 supercell at one k-point, with the atoms held where r²SCAN left them after a search in PBEsol, and corrected for its size", "program": "VASP 6.6.1, with our DFT code for the band gap and the permittivities, and pydefect 0.10.1 for the correction", "known_error": "Only two deep acceptors' levels were checked, which were 0.06 and 0.13 eV deeper than measured."}, "notes": ["Charges from +1 to −1 were calculated, in a supercell of 48 atoms whose images lie 10.6 Å apart. There, at one mean-value k-point, away from Γ, VASP relaxed eight defect structures with PBEsol, and then, with r²SCAN, the best at each charge that the defect held. A relaxation stops, often at its first step in the second functional, once it is predicted to gain under 4 meV more in the first or 8 meV in the second, and that gain is counted. One that runs out of steps may have up to 50 meV left. The size correction (after Kumagai and Oba) uses a static permittivity of 12.7 to 13.0 by axis.", "Only the nearest neighbours are listed, so longer bonds may be left out.", "A shallow level's depth isn't the hybrid's own, since the model takes its mass and permittivity from the study in r²SCAN.", "The remaining notes are on the crystal's structure and ground state.", "The gap in r²SCAN is typically 20 to 30% too narrow, by our tests."], "caution": "Some of these results are doubtful; see the notes after them.", "values": {"host_band_gap_eV": 1.67, "stable_charges": [0, -1], "transition_levels": [{"charges": "0/-1", "above_valence_band_eV": 0.04, "below_conduction_band_eV": 1.63, "kind": "shallow acceptor"}]}, "structure": {"cell": {"a": 5.65, "c": 11.325}, "sites": [["Zn", "4a", 0, 0, 0], ["Sn", "4b", 0, 0, 0.5], ["P", "8d", 0.2283, 0.25, 0.125]], "relaxed_in": "r²SCAN", "starting_structure": "a calculated one from the Materials Project"}, "ground_state": {"method": "r²SCAN", "program": "our DFT code", "energy_above_hull_meV_per_atom": 0, "magnetic_order": "none"}, "notes_on_the_results": {"notes": ["VASP then ran HSE06 on two of the defect's structures and on the perfect cell, with the atoms held. Those are the states that were stable in r²SCAN or might become so, and the hybrid hasn't tested any other charge. The valence-band top is the perfect cell's highest level, moved by r²SCAN's step from its k-point to the true top, and the gap of 1.7 eV is HSE06's by our DFT code. These values leave out spin–orbit coupling, which narrows the ground state's gap by 0.02 eV.", "As the Fermi level rises through the gap, the defect's charge goes from 0 to −1. (0/−1) is shallow: no deeper state of its hole was found, and a hydrogen-like model with a calculated band mass of 0.49 free-electron masses binds it by roughly 0.041 eV. No positive state was found to be stable in the gap.", "Counting from the valence-band top, the study from r²SCAN's energies, in the same gap, has (0/−1) shallow, about 0.041 eV from the valence-band top by a hydrogen-like model.", "At a charge of −1, it has 4 P at 2.38 Å, where Sn had 4 P at 2.52 Å.", "In HSE06 some of the charge is in a band at a charge of 0, so that state is left out.", "These further numbers aren't settled. A state at a charge of 0 isn't counted, since some of the charge is in a band. If it is counted, then by HSE06's own states, at 0 and −1, (0/−1) lies 0.13 eV inside the valence band. The energy of so spread a hole depends on the cell. At its one k-point, the perfect crystal's highest filled level lies 0.45 eV below the valence-band top, and the hole gains up to 0.12 eV by exchange with itself."]}, "run_times": {"this_property": ["Our DFT code, r²SCAN single point (8 atoms, 75 k-points): 4 s on 4 vCPUs (AMD EPYC 9R45).", "Our DFT code, HSE06 single point with band energies (8 atoms, 75 k-points, bands at 2 k-points): 29 s on 16 vCPUs (AMD EPYC).", "Our DFT code, r²SCAN single point with band energies (8 atoms, 5×5×5 k-mesh, bands at 4 k-points): 10 s on 4 vCPUs (AMD EPYC).", "Our DFT code, r²SCAN DFPT Γ-point phonons, permittivity and Born charges with their ground state (8 atoms, 147 k-points, 8×8×8 k-mesh for the density and further k-points of its own for the field's response): 30 s on 16 vCPUs (AMD EPYC).", "pydefect, finite-size charge corrections, 8 runs: 2 to 3 s each on 4 vCPUs (AMD EPYC), summing to 18 s.", "Its runs, timed or not, include those on the perfect crystal, and the semilocal search for the defect's structures."]}}